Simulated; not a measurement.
{"formula": "HfZr3Co2", "space_group": "Fmm2", "property": "magnetic ordering temperature, exchange couplings and magnons", "method": {"name": "r²SCAN linear response, with a classical Monte Carlo", "program": "The DFT code and UppASD 6.0.2"}, "notes": ["The spins are turned slightly, with all the electrons free to relax, and the energy is mapped on E = −Σ J e·e over pairs of unit vectors, so a positive J favours parallel spins.", "The Curie–Weiss temperature is much rougher than an ordering temperature, and can have the wrong sign where couplings compete.", "A coupling's neighbours are the number of such pairs that an atom of its first site has, on average.", "The values leave out spin–orbit coupling.", "The remaining notes are on the crystal's structure and ground state.", "r²SCAN puts the magnetic metals Cr, Fe and Co too low in energy beside many of their compounds, so one that has been made can seem unstable, most of all where that element is among its competing phases.", "r²SCAN can give a metal moments that are too large, or that the real one lacks, and can choose the wrong order."], "caution": "Some of these results are doubtful; see the notes after them.", "structure": {"cell": {"a": 5.582, "b": 8.859, "c": 8.953}, "sites": [["Hf", "4a", 0, 0, 0], ["Zr", "4a", 0, 0, 0.3515], ["Zr", "8c", 0, 0.1751, 0.676], ["Co", "8b", 0.25, 0.25, 0.4272]], "relaxed_in": "r²SCAN", "starting_structure": "a calculated one from the Open Quantum Materials Database"}, "values": {"neel_temperature_K": 170, "mean_field_temperature_K": 227, "curie_weiss_temperature_K": -38, "model_keeps_the_order": true, "magnon_bandwidth_meV": 222, "fastest_magnon_speed_km_per_s": 75, "mean_spins_with_what_they_induce_μB": {"Co": 0.65}, "chief_couplings": [{"pair": "Co–Co", "distance_Å": 2.79, "neighbours": 2, "spins": "opposed", "J_meV": -13.6}, {"pair": "Co–Co", "distance_Å": 4.43, "neighbours": 2, "spins": "parallel", "J_meV": 2.2}, {"pair": "Co–Co", "distance_Å": 4.48, "neighbours": 2, "spins": "opposed", "J_meV": 1.3}, {"pair": "Co–Co", "distance_Å": 5.58, "neighbours": 2, "spins": "parallel", "J_meV": 2.1}, {"pair": "Co–Co", "distance_Å": 6.3, "neighbours": 4, "spins": "opposed", "J_meV": -3.2}, {"pair": "Co–Co", "distance_Å": 6.89, "neighbours": 8, "spins": "parallel", "J_meV": 1.6}]}, "ground_state": {"method": "r²SCAN", "program": "dft", "energy_above_hull_meV_per_atom": 68, "magnetic_order": "antiferromagnetic"}, "notes_on_the_results": {"notes": ["In this calculation it is a metal.", "All of one atom's couplings add up to: Co +58.6 meV. In such a sum each counts as positive where it favours this order. The model fades them out between 12 and 24 Å, and each sum is of the faded ones, though the chief couplings are given whole. In the model, parallel spins lie 34 meV per spin above this order, with the structure held.", "In the model this order is stable against every small turn, so no spiral, canting or other order lies lower.", "Moments this small change their size as they turn, which the model leaves out, so the temperatures may be wrong by a factor of two or more.", "The magnons are from linear spin-wave theory without anisotropy. The long waves' speed in the slowest direction couldn't be settled. The higher magnons would be broadened by the electrons' spin flips. The model holds these small moments at a fixed size, so its magnons may be far off.", "The response is on a k-mesh of 500 points, with a smearing of 0.1 eV.", "A metal's distant couplings converge slowly. In our test on 142 metals of up to 16 atoms, by the force theorem, a k-mesh 1.5 times as fine, with the couplings faded out by 36 Å, changed the mean-field temperature by a median 1%. It changed those stiffnesses and magnon speeds that we would give as values by a median 3%, and one in ten by over 14%, and it reversed the order's stability against small turns in 9 of the metals."]}, "run_times": {"this_property": ["r²SCAN single point (12 atoms, 75 k-points, spin-polarised, light settings): 26 s on 4 vCPUs (AMD EPYC).", "r²SCAN single point with exchange couplings (12 atoms, 500 k-points, spin-polarised): 23 min on 60 vCPUs (Intel Xeon).", "UppASD, classical Heisenberg Monte Carlo temperature scan with the model's ground state and spin waves (4 spins and 2,072 couplings per cell, supercells of some thousands of spins): 6.8 min on 2 vCPUs (Intel Xeon).", "Together these used 23 vCPU-hours."]}}